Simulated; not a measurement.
{"formula": "AgAl0.125Ga0.875Se2", "space_group": "I-42d", "property": "random alloy", "of": {"alloy": "AgAl1-xGaxSe2", "x": 0.875}, "method": {"name": "r²SCAN on a special quasirandom cell of 96 atoms, at 0 K and without the entropy of mixing; the gap is HSE06's without spin–orbit coupling, self-consistent on one k-point, plus what a dense mesh adds in the end members, and with degenerate band edges averaged", "program": "The DFT code, and icet 4.0 for the arrangement", "known_error": "In our tests on 14 alloys of tetrahedral semiconductors, the gap (with spin–orbit coupling, where that was calculated) was on average 0.2 eV narrower than the measured one (mostly at low temperature); and six alloys' interaction parameters lay on average 0.03 eV from those fitted to phase diagrams, usually above."}, "notes": ["The gap with spin–orbit coupling is HSE06's, less the 0.03 eV that the coupling takes from the end members' gaps in r²SCAN, in proportion.", "In our tests two codes' mixing energies differed by up to 1.3 meV per atom, which here would be 0.05 eV in the interaction parameter.", "The cell holds only 3 Al atoms, so it is a rough stand-in for a random alloy, above all for the bowing.", "The distances are means over each shared site's 4 nearest atoms.", "The formation energy is relative to fcc Ag, fcc Al, α-Ga and trigonal Se."], "values": {"band_gap_eV": 1.5, "band_gap_with_spin_orbit_eV": 1.47, "gap_type": "direct", "valence_top_at": "Γ", "conduction_bottom_at": "Γ", "bowing_at_this_x_eV": 0.17, "end_members_gaps_in_this_structure_eV": {"AgAlSe2": 2.31, "AgGaSe2": 1.4}, "mixing_energy_meV_per_atom": 0.3, "interaction_parameter_eV_per_shared_site": 0.013, "formation_energy_eV_per_atom": -0.566, "density_g_per_cm3": 5.52, "volume_Å3_per_atom": 24.84, "volume_above_vegards_law_percent": 0.0, "mean_nearest_neighbour_distances_Å": {"Al–Se": 2.4, "Ga–Se": 2.42}}, "structure": {"cell": {"a": 6.014, "c": 10.988}, "sites": [["Ag", "4a", 0, 0, 0], [{"Al": 0.125, "Ga": 0.875}, "4b", 0, 0, 0.5], ["Se", "8d", 0.2829, 0.25, 0.125]], "relaxed_in": "r²SCAN", "starting_structure": "one between the relaxed AgAlSe2 and AgGaSe2, both begun in the structure of AgAlSe2, which is a measured one from the Crystallography Open Database"}, "ground_state": {"method": "r²SCAN", "program": "dft", "energy_above_hull_meV_per_atom": 0}, "notes_on_the_results": {"notes": ["The structure is the supercell's average, in AgAlSe2's symmetry, and the atoms lie up to 0.04 Å from its sites. A learned potential took the relaxation's first steps, and DFT finished it."]}, "run_times": {"this_property": ["r²SCAN single point, 2 runs (8 atoms): 7 s (200 k-points) and 8 s (75 k-points, spin-polarised) on 4 vCPUs (AMD EPYC).", "r²SCAN relaxation (8 atoms, 75 k-points, 3 steps): 5 s on 4 vCPUs (AMD EPYC).", "r²SCAN single point with band energies, 2 runs (8 atoms, 75 k-points): 4 s (bands at 3 k-points) and 8 s (bands at 49 k-points) on 4 vCPUs (AMD EPYC).", "The learned potential PET-MAD, first guess at the structure, which DFT may not use (8 atoms): 13 s on 4 vCPUs (Intel Xeon).", "r²SCAN single point, 5 runs (8 atoms): from 11 s (200 k-points) to 21 s (96 k-points) on 4 vCPUs (AMD EPYC), summing to 77 s.", "r²SCAN relaxation (8 atoms, 5×5×5 k-mesh, 4 steps): 15 s on 4 vCPUs (AMD EPYC).", "r²SCAN relaxation (96 atoms, 2×2×2 k-mesh, 4 steps): 1.9 min on 16 vCPUs (AMD EPYC).", "r²SCAN single point with band energies, 4 runs (8 atoms): from 9 s (12 k-points, bands at 4 k-points) to 21 s (5×5×5 k-mesh, bands at 70 k-points) on 4 vCPUs (AMD EPYC), summing to 50 s.", "r²SCAN single point with band energies (96 atoms, 1 k-point, bands at 1 k-point): 27 s on 16 vCPUs (AMD EPYC).", "The learned potential PET-MAD, relaxations of the shaken end members, with the choice of their supercell (96 atoms): 47 s on 4 vCPUs (AMD EPYC).", "HSE06 single point with band energies, 4 runs (8 atoms, bands at 4 k-points): from 21 s (12 k-points) to 28 s (75 k-points) on 16 vCPUs (AMD EPYC), summing to 93 s.", "icet and the learned potential PET-MAD, search for a special quasirandom structure, and its relaxation to start DFT from (96 atoms): 34 s on 4 vCPUs (AMD EPYC).", "r²SCAN+SOC single point with band energies, 2 runs (8 atoms, 12 k-points, bands at 4 k-points): 22 to 23 s each on 4 vCPUs (AMD EPYC).", "HSE06 single point with unfolded bands (96 atoms, 1 k-point, bands at 1 k-point): 28 min on 32 vCPUs (AMD EPYC).", "Together these used 16 vCPU-hours.", "Its runs, timed or not, include those on its pure end members."]}}